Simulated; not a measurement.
{"formula": "Zr2Zn", "space_group": "I4/mcm", "property": "orbital make-up of the electronic states", "method": {"name": "r²SCAN, with Löwdin's projections of the states", "program": "our DFT code", "known_error": "In our tests on 61 crystals, our DFT code and VASP agreed within 0.05 eV on a centre and 1 point on a share nine times in ten, but another choice of orbitals often changes a share by 10 to 60% of itself, and typically moves a centre by 0.1 eV, or by 0.3 for an early metal's d and 0.7 for a metal's p."}, "notes": ["Our DFT code projects the states on free atoms' orbitals, made orthogonal by Löwdin's method, and our own script averages over energy, so counts and shares are approximate.", "A shell's centre is the mean energy of the middle 80% of its filled states, over all its element's atoms, and its marks are the means around their 10% and 90% points. Its count includes its share of the bonds, so a formally empty shell has one too.", "In our tests against measurement (in arXiv:1505.05245 and arXiv:2007.11150), r²SCAN put the d states of Zn and Cd 1.6 to 3.2 eV too high.", "Energies are from the Fermi level, and states are counted down to −17 eV. A shell may have gaps between its marks, so its centre is a mean and needn't be a level. Weight in a distant band can pull a mark far out, and the centre too.", "Densities of states are of both spins, and are converged to about 5%, except beside narrow peaks and in dips. Those at the Fermi level are averaged over about 0.1 eV, so beside a steep edge they take in its tail.", "The rest of the states lies in shells that aren't named, such as most elements' outer s, or in no orbital, as between the atoms. Most metals' empty p shells aren't projected on, so their neighbours' counts and shares take in part of that weight."], "structure": {"cell": {"a": 7.018, "c": 4.868}, "sites": [["Zr", "8h", 0.1523, 0.6523, 0], ["Zn", "4a", 0, 0, 0.25]], "relaxed_in": "r²SCAN", "starting_structure": "a calculated one from the Alexandria database"}, "values": {"filled_shells": {"Zr 4d": {"electrons_per_atom": 3.3, "centre_eV": -1.2, "lower_mark_eV": -3.4, "upper_mark_eV": -0.3}, "Zn 3d": {"electrons_per_atom": 9.9, "centre_eV": -7.21, "lower_mark_eV": -7.7, "upper_mark_eV": -6.8}}, "states_at_the_fermi_level_per_eV_per_atom": 0.77, "mean_states_per_eV_per_atom_in_ranges_from_the_fermi_level": {"−1.5 to 0 eV": 1.19, "−0.3 to 0 eV": 1.09, "0 to 0.3 eV": 0.7, "0 to 1.5 eV": 0.79}, "shares_at_the_fermi_level_percent": {"Zr 4d": 78, "Zn 3d": 1, "the rest": 21}, "states_at_the_fermi_level_per_eV_per_atom_of_its_element": {"Zr 4d": 0.9, "Zn 3d": 0.012}}, "ground_state": {"method": "r²SCAN", "program": "our DFT code", "energy_above_hull_meV_per_atom": 5, "magnetic_order": "none"}, "notes_on_the_results": {"notes": ["Within 1.5 eV of the Fermi level the density of states, per eV and atom and averaged over about 0.1 eV, is highest (1.53) at −0.35 eV. It stays above half of that from −1.53 to +0.03 eV, which reaches beyond those 1.5 eV. Within 1.5 eV of the Fermi level it is lowest (0.47) at +0.55 eV."]}, "run_times": {"this_property": ["Our DFT code, r²SCAN single point with density of states (6 atoms, 9×9×9 k-mesh, 16×16×16 k-mesh for the density of states): 15 s on 16 vCPUs (AMD EPYC)."]}}